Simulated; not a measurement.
{"formula": "YCmO4", "space_group": "R-3m", "property": "optical response and colour of a metal", "method": {"name": "r²SCAN", "program": "dft", "known_error": "In our tests on 21 metals, its reflectance near 633 nm missed the measured one by 4 percentage points in the median, but by 19 to 28 in copper, TiN and AuAl₂, and in an earlier test by 38 in VN."}, "notes": ["The spectrum is that of independent particles, without local fields or spin–orbit coupling. The free electrons' damping isn't calculated, but taken as 0.1 eV. The transitions between bands are smeared by 0.1 eV, and their lifetimes, which would smooth peaks and dips, are left out.", "A reflectance is a flat surface's at normal incidence, and the colour is that of its mirror reflection in daylight. They and ε are means over polarisations. The film is free-standing and has that mean ε, and the sunlight is AM1.5G. The sphere is far smaller than the wavelength, and a value for a range is a mean over photon energy. The dip is the lowest clear local minimum from 390 to 750 nm, and its place is only rough.", "These are the figures of the magnetic order that is given, and can change much with that order. The plasma energy and colour can be far off if the moments are false. Correlation, which makes the electrons of a narrow f band heavier, is left out, so the real plasma energies are probably lower. r²SCAN misplaces the f levels of Cm, so the transitions from or to them are unreliable.", "The lowest plasmon is taken as the first energy at which ε₁ rises through zero with an ε₂ under 2, or under 5 if that zero is sharp. The strongest peak of energy loss can lie far higher. Over 8 eV ε₁ often grazes zero, so the plasmon can be many eV wide, and another zero could have counted. Its energy hasn't been tested against measurement.", "The remaining notes are on the crystal's structure and ground state.", "Nearly all the compounds of Cm from which the hull is built are copies of like elements' compounds, so a missing competing phase is likelier than usual.", "A partly filled 5f shell has several states in r²SCAN, and a calculation can end in one that is up to 0.1 eV per atom above the lowest, with another gap and another ranking of the magnetic orders.", "The ground state's moments on curium are the spins alone, without the orbital moments that spin–orbit coupling brings. The real moments on curium, and their order, may be quite different, or they may vanish.", "r²SCAN can choose the wrong magnetic order in a metal."], "caution": "The crystal's structure or ground state is in some doubt; see the notes after the results.", "structure": {"cell": {"a": 3.839, "c": 18.15}, "sites": [["Y", "3a", 0, 0, 0], ["Cm", "3b", 0, 0, 0.5], ["O", "6c", 0, 0, 0.1298], ["O", "6c", 0, 0, 0.3795]], "relaxed_in": "r²SCAN", "starting_structure": "a guess, made by putting other elements into another crystal's structure, with its cell estimated from like compounds, by learned potentials and a fit to DFT's volumes"}, "values": {"unscreened_plasma_energy_of_free_electrons_eV": 1.81, "least_unscreened_plasma_energy_over_polarisations_eV": 1.29, "polarisation_of_plasmon_and_onset": "across c", "lowest_plasmon_eV": 13.95, "interband_onset_eV": null, "reflectance_percent": {"450 nm": 12, "550 nm": 27, "633 nm": 28, "650 nm": 27}, "permittivity_at_633_nm": {"ε1": 3.4, "ε2": 6.4}, "dip_in_reflectance": {"wavelength_nm": 460, "reflectance_percent": 12}, "interband_ε2": {"0.5 eV": 9.7, "0.75 eV": 8.3, "1 eV": 8.1, "1.25 eV": 6.5, "1.5 eV": 5.7, "2 eV": 6.8, "3 eV": 2.6, "5 eV": 1.9}, "colour_CIELAB": {"L*": 59, "a*": 0, "b*": 25, "C*": 25}, "sunlight_absorbed_by_an_opaque_piece_percent": 70, "daylight_through_a_10_nm_film_percent": 61, "width_of_hyperbolic_range_eV": 0.0, "absorption_of_a_small_sphere_in_water_um2_per_um3": {"400 to 700 nm": 20, "700 to 1350 nm": 13}, "mean_interband_ε2_from_800_to_2500_nm": 7.3}, "ground_state": {"method": "r²SCAN", "program": "dft", "energy_above_hull_meV_per_atom": 67, "magnetic_order": "ferromagnetic"}, "notes_on_the_results": {"notes": ["The free electrons' plasma energy is 1.81 eV (2.0 across c and 1.3 along c). The plasmon is given for light polarised across c, where the crystal conducts best. That polarisation's ε₁ first rises through zero at 0.93 eV, but with an ε₂ of 7.4 that is too damped to count as a plasmon. The lowest zero that is sharp, or has little loss, is the plasmon at 13.95 eV.", "Up to 8 eV, the mean ε₂ of the transitions between bands has local peaks of 5.0 at 4.4 eV and 3.0 at 7.4 eV. For light polarised across c, the ε₂ of the transitions between bands is already over 1 at 0.3 eV, the lowest energy that is looked at, so no onset is given. A clear window, in which it stays under 1 just above the plasmon, is looked for only where the plasmon lies under 5 eV.", "At 633 nm, depending on the polarisation, it reflects 25% across c and 34% along c, a contrast of 9 points.", "Between 0.5 and 5 eV, a small sphere of it in water absorbs with its most prominent peak at 4.81 eV, where its cross-section for each volume is 55 μm² per μm³ and ε is −0.61 + 4.1i for the polarisation that absorbs most. The sphere's plasmon needs ε₁ near −3.5 and a small ε₂.", "From 0.54 eV to 0.92 eV, ε₁ is negative for one polarisation and positive for another, and that is the widest of several such stretches. But to count as hyperbolic it has to be larger in size than ε₂ in both, and no such range is 0.05 eV wide. Within that stretch it comes nearest at 0.64 eV, where ε is −8.6 + 11i across c and 5.6 + 8.5i along c.", "The remaining notes are on the crystal's structure and ground state.", "Another structure of this formula, one built by analogy with a form of SmYO₄, in space group Cm, lies 17 meV per atom below the crystal.", "r²SCAN puts the filled 5f levels of curium too high and the empty ones too low, which can close a gap, and then makes its magnetic order unreliable. Such salts are usually insulators, so the real crystal may well have a gap."]}, "run_times": {"this_property": ["r²SCAN single point with independent-particle optics (6 atoms, 1,600 k-points, 43 empty bands, k·p interpolation between the k-points, spin-polarised): 38 min on 4 vCPUs (Intel Xeon)."]}}